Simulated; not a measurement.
{"formula": "SmCoO3", "space_group": "Pnma", "property": "band gap under pressure", "method": {"name": "r²SCAN+U (U = 2.3 eV on Co), from cells of slightly less and more volume with the shape and atoms relaxed, at 0 K", "program": "our DFT code", "known_error": "In our tests of r²SCAN on nine mostly stiff crystals without moments, the gap's dE/d ln V was on average 1.0 eV from the measured one and its dE/dP 7 meV per GPa, though a soft crystal's error per GPa can be many times that; none of those tests used our PAW files with 4f in the core."}, "notes": ["With 4f held in the core, the band edges are those of the other electrons, and the real crystal may have a 4f level between them.", "The remaining notes are on the crystal's structure and ground state.", "Sm is calculated as trivalent, with its 4f electrons held in the core, so their moment and levels are left out. Its PAW file is pslibrary's, regenerated with an added f projector that was set by agreement with VASP.", "Sm's empty 4f level may really lie below the conduction band, and narrow the gap.", "In a compound of low-spin Fe, Co or Ni without moments, the gap in r²SCAN+U can be too wide as well as too narrow."], "caution": "Some of these results are doubtful; see the notes after them.", "structure": {"cell": {"a": 5.359, "b": 7.49, "c": 5.271}, "sites": [["Sm", "4c", 0.0505, 0.25, 0.4888], ["Co", "4a", 0, 0, 0], ["O", "4c", 0.4858, 0.25, 0.5797], ["O", "8d", 0.2094, 0.5421, 0.7082]], "relaxed_in": "r²SCAN+U (U = 2.3 eV on Co)", "starting_structure": "a measured one from the Crystallography Open Database"}, "values": {"gap_slope_with_pressure_meV_per_GPa": 2.5, "gap_slope_with_log_volume_eV": -0.52, "least_direct_gap_slope_with_log_volume_eV": -0.46, "hydrostatic_bulk_modulus_GPa": 206}, "ground_state": {"method": "r²SCAN+U", "program": "our DFT code", "energy_above_hull_meV_per_atom": 0, "band_gap_eV": 1.79, "magnetic_order_without_4f_moments": "none"}, "notes_on_the_results": {"notes": ["With 2% less and more volume (steps of 0.02 in ln V), and the shape and atoms relaxed, the pressure changes by +4.29 and −3.94 GPa, which is a bulk modulus of 206 GPa. Each 1% of volume changes a by 0.49%, b by 0.29% and c by 0.22%.", "The r²SCAN+U gap changes by +10 meV when squeezed and by −11 meV when stretched, so dE/d ln V is −0.52 eV and dE/dP is 2.5 meV per GPa.", "The least direct gap changes by +7 meV when squeezed and by −11 meV when stretched, so its dE/d ln V is −0.46 eV and its dE/dP is 2.2 meV per GPa.", "A slope of under 1 eV in the volume is within the method's error, so even its sign is unsure."]}, "run_times": {"this_property": ["Our DFT code, r²SCAN+U relaxation in a fixed cell, 6 runs (20 atoms, 200 k-points): from 16 s (2 steps) to 23 s (4 steps) on 16 vCPUs (AMD EPYC), summing to 2.0 min.", "Our DFT code, r²SCAN+U single point with band energies, 3 runs (20 atoms, 200 k-points): from 9 s (bands at 43 k-points) to 13 s (bands at 44 k-points) on 16 vCPUs (AMD EPYC), summing to 35 s.", "Together these used 41 vCPU-minutes."]}}